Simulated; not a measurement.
{"formula": "Ba3In8Sn3", "space_group": "Immm", "property": "Bader charges", "method": {"name": "r²SCAN, with Bader's analysis of the density", "program": "our DFT code", "known_error": "In our tests on over 100 crystals, our DFT code's and VASP's mean charges of an element differed by 0.01 e in the median, and by about 0.3 e at most, in perchlorates, where our DFT code's match a calculation with all the electrons."}, "notes": ["Sites are numbered by element in the order of the structure's list, and are given only where an element's atoms differ by 0.05 e or more.", "A Bader charge is not an oxidation state: in a salt it's usually smaller, and in an alloy it also counts how the atoms share the space.", "Our own script averages the atoms' charges, and gives any maximum of the density on a bond between two like atoms of a non-metal or metalloid to those atoms.", "Electrons between the atoms, as in an electride, count as an atom's unless the density has a maximum there.", "The values leave out spin–orbit coupling.", "The remaining notes are on the crystal's structure and ground state.", "r²SCAN puts grey tin, the reference for Sn, about 0.1 eV per atom too far below white tin, the metal (against the real difference in Mehl et al., arXiv:2010.07168). So a metal's formation energy can be about 0.1 eV too high for each Sn atom, as our fit to measured intermetallics also finds, with a wide scatter. That changes its energy above the hull only where elemental Sn is a competing phase."], "values": {"mean_charges_e": {"Ba": 1.21, "In": -0.31, "Sn": -0.38}, "charges_of_unlike_sites_e": {"In1": -0.26, "In2": -0.36, "Sn1": -0.31, "Sn2": -0.42}, "mean_basin_volumes_Å3": {"Ba": 29.0, "In": 30.1, "Sn": 32.7}}, "structure": {"cell": {"a": 5.052, "b": 11.381, "c": 14.804}, "sites": [["Ba", "2a", 0, 0, 0], ["Ba", "4i", 0, 0, 0.3189], ["In", "8l", 0, 0.2695, 0.1479], ["In", "8l", 0, 0.372, 0.3358], ["Sn", "2d", 0.5, 0, 0.5], ["Sn", "4h", 0, 0.2144, 0.5]], "relaxed_in": "r²SCAN", "starting_structure": "a calculated one from the Alexandria database"}, "ground_state": {"method": "r²SCAN", "program": "our DFT code", "energy_above_hull_meV_per_atom": 55, "magnetic_order": "none"}, "run_times": {"this_property": ["Our DFT code, r²SCAN single point with Bader charges (14 atoms, 288 k-points): 24 s on 16 vCPUs (Intel Xeon)."]}}